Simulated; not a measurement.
{"formula": "Y3Ru4Al12", "space_group": "P6_3/mmc", "property": "Mössbauer parameters", "of": {"nucleus": "99Ru"}, "method": {"name": "r²SCAN", "program": "dft", "known_error": "In our tests its isomer shifts missed 11 measured ones by 0.06 mm/s on average, of a range of 1.9."}, "notes": ["The parameters are for atoms at rest. Velocities are for the γ ray of 89.4 keV. The coupling is eQVzz, for the excited level's tabulated quadrupole moment Q of +231 mb (Stone, IAEA, INDC(NDS)-0833, 2021). A site's number counts its element's sites in the structure's order.", "The hyperfine field rests on the calculated magnetic order, leaves out its orbital and dipolar parts, which can be as large, and isn't given as a value. In our tests on two oxides, with parallel spins, it was 0.9 and 2.9 times the measured one.", "The isomer shift is against Ru metal, from the density at the nucleus by a straight line that is fitted to the measured shifts of 11 sites. Four of those are complex ions, which we calculated in salts of our own choice. We haven't compared this nucleus's calculated couplings with measured ones.", "The gradients are those of the magnetic state, whose order, uneven filling of the orbitals or slight distortion can give a site a gradient or an asymmetry that the structure's symmetry forbids."], "caution": "The crystal's structure or ground state is in some doubt; see the notes after the results.", "structure": {"cell": {"a": 8.773, "c": 9.513}, "sites": [["Y", "6h", 0.1933, 0.3866, 0.25], ["Ru", "2a", 0, 0, 0], ["Ru", "6g", 0.5, 0, 0], ["Al", "2b", 0, 0, 0.25], ["Al", "4f", "1/3", "2/3", 0.0082], ["Al", "6h", 0.5611, 0.1222, 0.25], ["Al", "12k", 0.1624, 0.3248, 0.5766]], "relaxed_in": "r²SCAN", "starting_structure": "a calculated one from the Materials Cloud three-dimensional crystals database, as copied in the data set Massive Atomic Diversity"}, "values": {"sites": {"Ru1": {"isomer_shift_mm_per_s": -0.27, "quadrupole_coupling_mm_per_s": 0.26, "Vzz_1e21_V_per_m2": 3.3, "asymmetry": 0, "Vzz_axis": "along c (towards a neighbouring Al)", "contact_hyperfine_field_T": null}, "Ru2": {"isomer_shift_mm_per_s": -0.25, "quadrupole_coupling_mm_per_s": -0.24, "Vzz_1e21_V_per_m2": -3.15, "asymmetry": 0.43, "Vzz_axis": "at 80° to its shortest bond (to Al)", "contact_hyperfine_field_T": null}}, "mean_isomer_shift_mm_per_s": -0.25}, "ground_state": {"method": "r²SCAN", "program": "dft", "energy_above_hull_meV_per_atom": 0, "magnetic_order": "ferromagnetic"}, "notes_on_the_results": {"notes": ["At Ru1 the calculation gives a contact hyperfine field of +0.1 T, counted as positive along the crystal's net spin moment.", "At Ru2 the calculation gives a contact hyperfine field of −2.1 T, counted as positive along the crystal's net spin moment.", "By Löwdin's projections, Ru1's d orbitals hold 7.76 electrons, and dxy + dx²−y² − (dxz + dyz)/2 − dz² is +0.09, with z along the axis of Vzz; Ru2's d orbitals hold 7.66 electrons, and dxy + dx²−y² − (dxz + dyz)/2 − dz² is +0.03, with z along the axis of Vzz. These counts move charge from anions to cations, so they compare only between sites with like neighbours, and to about 0.03 electron. A positive imbalance makes Vzz more positive, but uneven p orbitals, which aren't counted, often outweigh it.", "The remaining notes are on the crystal's structure and ground state.", "DFT often gives a metal weak moments that the real one lacks, so this one's may not be real."]}, "run_times": {"this_property": ["r²SCAN single point with electric field gradients, 2 runs (38 atoms, spin-polarised): 28 s (5×5×5 k-mesh) and 51 s (6×6×6 k-mesh) on 16 vCPUs (AMD EPYC).", "r²SCAN single point (38 atoms, 6×6×6 k-mesh, spin-polarised): 83 s on 16 vCPUs (AMD EPYC).", "Together these used 43 vCPU-minutes."]}}